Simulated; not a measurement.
{"formula": "Mg2GeSiN4", "space_group": "Pmn2_1", "property": "point defect", "of": {"defect": "Ge on Mg's site"}, "method": {"name": "HSE06 supercell at one k-point, with the atoms held where r²SCAN left them after a search in PBEsol, and corrected for its size", "program": "VASP 6.6.1, with our DFT code for the band gap and the permittivities, and pydefect 0.10.1 for the correction", "known_error": "This sort of defect wasn't checked systematically, but donors' levels deeper than 0.1 eV were 0.3 eV from measured ones on average, and anion vacancies' 0.5 eV."}, "notes": ["Charges from +2 to 0 were calculated, in a supercell of 64 atoms whose images lie 9.8 Å apart. There, at one mean-value k-point, away from Γ, VASP relaxed eleven defect structures with PBEsol, and then, with r²SCAN, the best at each charge that the defect held. A relaxation stops, often at its first step in the second functional, once it is predicted to gain under 4 meV more in the first or 8 meV in the second, and that gain is counted. One that runs out of steps may have up to 50 meV left. The size correction (after Kumagai and Oba) uses a static permittivity of 7.2 to 9.1 by axis.", "Only the nearest neighbours are listed, so longer bonds may be left out.", "The remaining notes are on the crystal's structure and ground state.", "The gap in r²SCAN is typically 20 to 30% too narrow, by our tests."], "caution": "Some of these results are doubtful; see the notes after them.", "values": {"host_band_gap_eV": 3.97, "stable_charges": [2, 0], "further_charges_may_be_stable": true, "transition_levels": [{"charges": "+2/0", "above_valence_band_eV": 3.03, "below_conduction_band_eV": 0.94}]}, "structure": {"cell": {"a": 6.137, "b": 5.701, "c": 5.083}, "sites": [["Mg", "4b", 0.2497, 0.1688, 0], ["Ge", "2a", 0, 0.3494, 0.4904], ["Si", "2a", 0, 0.657, 0.99], ["N", "2a", 0, 0.377, 0.1261], ["N", "2a", 0, 0.6393, 0.6487], ["N", "4b", 0.2395, 0.8121, 0.0858]], "relaxed_in": "r²SCAN", "starting_structure": "a calculated one from the Alexandria database"}, "ground_state": {"method": "r²SCAN", "program": "our DFT code", "energy_above_hull_meV_per_atom": 55, "magnetic_order": "none"}, "notes_on_the_results": {"notes": ["VASP then ran HSE06 on three of the defect's structures and on the perfect cell, with the atoms held. Those are the states that were stable in r²SCAN or might become so, and the hybrid hasn't tested any other charge. The valence-band top is the perfect cell's highest level, moved by r²SCAN's step from its k-point to the true top, and the gap of 4.0 eV is HSE06's by our DFT code.", "As the Fermi level rises through the gap, the defect's charge goes from +2 to 0. (+2/0) lies 3.03 eV above the valence-band top and 0.94 eV below the conduction-band bottom. It takes more than one electron at once, but there the charge +1 lies 0.07 eV higher, so near that a negative U isn't shown. No negative state was found to be stable in the gap.", "Counting from the valence-band top, the study from r²SCAN's energies, in the same gap, has (+2/0) at 3.04 eV.", "At a charge of +2, it has 4 N at 1.89 to 1.94 Å, where Mg had 4 N at 2.03 to 2.11 Å. At a charge of 0, it has 4 N at 2.08 to 2.23 Å, where Mg had 4 N at 2.03 to 2.11 Å, and lies 0.3 Å off the site.", "No run was made at a negative charge, since the search stops where PBEsol shows no level of the defect's own for more electrons, so such a state isn't ruled out.", "HSE06 often makes so wide a gap too narrow, by a few tenths of an eV or, in the widest, by over 2 eV, so levels may lie further from one edge or both than is given, and one just inside the true gap may be missed."]}, "run_times": {"this_property": ["Our DFT code, r²SCAN single point (16 atoms, 54 k-points): 10 s on 4 vCPUs (Intel Xeon 6975P-C).", "Our DFT code, HSE06 single point (16 atoms, 36 k-points): 36 s on 16 vCPUs (Intel Xeon).", "Our DFT code, r²SCAN single point with band energies (16 atoms, 108 k-points, bands at 4 k-points): 10 s on 4 vCPUs (AMD EPYC 9R45).", "Our DFT code, r²SCAN DFPT Γ-point phonons, permittivity and Born charges with their ground state (16 atoms, 54 k-points, further k-points of its own for the field's response): 78 s on 4 vCPUs (AMD EPYC 9R45).", "pydefect, finite-size charge corrections, 10 runs: 2 to 3 s each on 4 vCPUs, summing to 22 s.", "Its runs, timed or not, include those on the perfect crystal, and the semilocal search for the defect's structures."]}}